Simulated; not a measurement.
{"material": "amorphous SiO₂/largely crystalline HfO₂ with an oxide layer of Be, at 10.9×10¹⁴ cations/cm²", "family": "thinner and thicker dipole layers between amorphous silica and largely crystalline hafnia", "design": {"dopant": "Be", "codopant": null, "share": 50, "cations": 12}, "added_cations_1e14_per_cm2": {"Be": 10.88}, "method": "Learned potentials made this structure. NEP89 quenched the two films, and PET-MAD relaxed them, and then, with every mass set to 25 u, melted the middle of the stack at 5000 K, held it at 3200 K for 4.5 ps, cooled it to 1400 K in 9 ps and then to 100 K, and relaxed it. r²SCAN at 500 eV (PAW, Γ point, dipole correction) then relaxed it for up to 12 steps, towards 0.12 eV/Å. Atoms tagged 0 stayed where the potentials put them, and those tagged 2 moved as one body. The undoped stacks' and crystalline oxides' values were calculated beforehand in the DFT code, with the same PAW files. A threshold shift is the vacuum step of a blank, which is the same stack with a layer of HfO₂, less this stack's. The blank's layer has as many cations as this one. What HSE06 adds to the blank is taken from a blank with eight. No cell was tested for whether bonds still join the silica to the hafnia.", "check_against_measurements": "At this dose the method failed its check. With La, Al and Y, mean shifts from the blank were 0.37 V off, where predicting no shift gives 0.29, though the three came out in the measured order. From the stack with no layer, which wasn't the check's zero, they were 0.20 V off. The measured values were interpolated or scaled from other doses, and the other elements and quantities are unchecked at this one. No measured shift was compared for Be.", "limits": "There is no silicon channel, gate metal or fixed charge, and the layer was put at the interface by hand. The potentials have no explicit long-range electrostatics. PET-MAD's energies favour large dipoles more than r²SCAN's do, so it probably exaggerates differences between layers. The slab's free faces can set its gap. The melt's height is fixed by an assumed volume for each oxide, which the added thickness mostly repeats.", "note": "This is one small glass. Its step scatters from glass to glass by 0.6 to 1.2 V, depending on the layer, so only the mean of many is a prediction. A state's shares are as the DFT code divides it among the atoms, and another division would give other shares.", "zero_of_the_shifts": "The blank only adds HfO₂ to HfO₂, which should shift nothing, yet its vacuum step lies 0.41 ± 0.05 V from that of the stack with no layer, for an unknown cause. So the zero of these shifts is unsure by about that much, and those from the blank were mostly more negative than the measured ones. This layer's mean shift is negative from the blank and positive from the stack with no layer, so the calculation doesn't show which way it moves a threshold.", "threshold_shift_of_all_cells_V": {"mean": -0.054, "standard_error": 0.084, "cells": 128, "mean_from_the_stack_with_no_layer": 0.356}, "r2SCAN": {"vacuum_step_hafnia_less_silica_eV": -1.028, "slab_gap_eV": 3.786, "highest_filled_state_shares": {"O": 0.94, "Si": 0.02, "Hf": 0.0, "Be": 0.03}, "lowest_empty_state_shares": {"O": 0.39, "Si": 0.0, "Hf": 0.61, "Be": 0.0}, "threshold_shift_V": -0.224, "largest_force_left_eV_per_angstrom": 0.111, "dopants": {"Be": {"effective_coordination_number": 3.14, "oxygen_bond_angstrom": 1.564, "share_of_its_oxygens_on_Si": 0.57, "share_of_its_oxygens_on_Hf": 0.5}}, "Si_O_Si_bridges": 38, "oxygens_on_one_Si": 20, "O_O_bonds": 0}, "structure_from_the_learned_potentials": {"cell_angstrom": [10.5, 10.5, 28.0], "elements": "O O O O Si O O Si Si Si O O Si O O O O Si Si O O O O O Si Si O Si O O O O O Si Si Si O Si Si Si Si O O O O O O Si O O O O O O O O O O Si Si Si O O Si O O Si O O O Si O O O Hf O O Hf O O O Hf O O Hf O Hf Hf O O O O Hf Hf Hf O O O Hf Hf O O O O O O O Hf Hf Hf Hf O O Hf Hf O O O O Hf O O Hf Hf O Hf O Hf O O O Hf O O O O O O Hf O O O O O O Be O Be Be Be O O Be O O Be O O O Be Be O Be Be Be O Be O", "tags": "010010111110011101101110100110101000000001110010011010100001000001101110212112121222212221121112211222222211111112221111121121121212121222221211111111111111111111111111", "positions_angstrom": [[6.782, 2.084, 7.434], [9.395, 7.234, 15.524], [2.41, 1.189, 8.232], [6.141, 0.869, 5.195], [1.327, 10.399, 12.161], [6.708, 7.78, 6.463], [4.981, 8.34, 14.674], [9.056, 10.208, 11.353], [10.328, 5.07, 9.815], [5.398, 7.131, 10.821], [2.98, 4.332, 12.711], [4.824, 8.987, 5.316], [7.979, 6.825, 6.881], [7.656, 9.195, 14.704], [4.806, 5.835, 10.038], [8.966, 8.842, 10.532], [10.348, 5.186, 8.116], [2.477, 0.484, 9.644], [8.433, 7.497, 9.817], [9.706, 1.882, 7.837], [10.254, 10.206, 12.44], [9.295, 0.859, 10.243], [6.874, 7.359, 10.22], [5.014, 4.557, 7.632], [7.616, 0.09, 13.854], [10.426, 5.354, 6.501], [1.465, 5.712, 6.049], [0.755, 4.073, 14.494], [2.262, 9.346, 9.262], [2.702, 5.34, 8.327], [9.452, 6.378, 10.305], [10.083, 3.88, 5.944], [8.334, 3.491, 13.054], [9.359, 0.531, 8.671], [7.016, 2.098, 5.822], [4.957, 0.007, 5.923], [5.346, 5.989, 5.373], [6.513, 0.741, 8.291], [1.21, 9.049, 7.955], [5.143, 7.518, 5.983], [9.977, 2.309, 6.29], [4.324, 8.278, 10.561], [9.826, 4.253, 15.286], [0.55, 4.809, 17.356], [9.336, 6.486, 6.006], [7.905, 10.429, 8.31], [3.857, 0.773, 10.346], [2.366, 6.455, 7.2], [0.948, 1.643, 5.956], [7.75, 10.444, 12.258], [6.139, 1.407, 9.736], [7.331, 5.355, 7.07], [3.076, 6.96, 13.34], [8.602, 1.874, 5.482], [4.152, 3.388, 9.716], [1.222, 7.476, 7.745], [6.362, 3.542, 5.421], [3.753, 7.246, 6.846], [2.174, 0.802, 6.636], [4.668, 7.081, 13.757], [5.979, 4.816, 6.351], [10.334, 9.829, 8.23], [5.356, 10.391, 7.52], [4.13, 4.898, 8.948], [1.809, 9.721, 6.607], [1.89, 5.145, 15.023], [4.829, 2.085, 10.415], [3.577, 0.885, 5.815], [1.353, 0.735, 10.74], [5.584, 6.921, 12.43], [0.238, 8.225, 15.646], [8.545, 7.534, 8.201], [7.592, 5.652, 20.979], [9.285, 1.776, 19.2], [2.341, 6.771, 21.276], [4.08, 3.436, 16.677], [5.951, 7.295, 19.114], [9.343, 1.519, 21.277], [4.564, 8.978, 17.466], [7.59, 8.178, 20.787], [1.295, 2.559, 14.802], [4.091, 4.187, 22.376], [4.082, 2.93, 20.792], [5.841, 8.143, 22.738], [2.34, 1.522, 21.277], [2.326, 0.696, 15.943], [5.843, 6.769, 21.27], [4.09, 9.436, 22.373], [2.344, 5.337, 22.805], [1.292, 5.146, 10.534], [2.404, 4.202, 18.801], [0.588, 8.177, 20.789], [5.861, 9.617, 15.98], [4.186, 3.163, 18.72], [5.544, 4.866, 16.296], [5.844, 5.335, 22.799], [0.589, 2.928, 20.794], [9.211, 7.013, 18.572], [8.066, 3.117, 14.905], [5.842, 1.52, 21.275], [9.342, 2.892, 22.747], [2.338, 8.144, 22.745], [5.841, 0.084, 22.802], [2.342, 0.086, 22.803], [4.09, 0.405, 20.983], [7.59, 2.927, 20.791], [7.335, 10.048, 17.458], [9.266, 5.614, 16.961], [7.453, 3.004, 18.682], [3.296, 0.146, 17.583], [7.611, 8.338, 18.588], [9.351, 9.568, 18.968], [2.027, 6.902, 19.109], [0.591, 9.433, 22.374], [7.592, 9.432, 22.372], [9.342, 0.082, 22.804], [4.256, 6.268, 17.262], [6.029, 0.458, 14.064], [7.058, 7.663, 16.669], [9.171, 0.518, 17.5], [9.061, 4.31, 18.629], [7.592, 0.403, 20.985], [0.368, 3.296, 18.695], [2.307, 5.807, 17.496], [9.34, 8.141, 22.742], [0.541, 8.39, 18.673], [2.871, 1.613, 18.894], [7.593, 4.186, 22.372], [5.795, 1.85, 19.176], [9.34, 5.335, 22.801], [7.579, 4.911, 16.197], [0.592, 4.184, 22.378], [5.941, 4.301, 18.303], [5.84, 2.895, 22.743], [6.056, 3.172, 15.185], [0.592, 0.401, 20.984], [0.593, 5.65, 20.985], [2.34, 2.894, 22.749], [9.343, 6.768, 21.272], [4.083, 8.18, 20.789], [1.867, 9.704, 18.507], [4.09, 5.654, 20.984], [0.332, 1.884, 17.274], [10.239, 9.533, 16.478], [9.559, 3.855, 10.536], [9.451, 3.809, 12.063], [4.957, 2.342, 12.042], [5.099, 1.452, 13.384], [4.768, 2.308, 15.661], [2.005, 8.045, 13.237], [4.923, 0.866, 16.428], [8.016, 2.164, 16.984], [8.032, 7.969, 15.522], [8.547, 1.136, 14.637], [0.413, 4.209, 12.881], [2.897, 8.578, 10.635], [2.225, 0.578, 13.232], [4.668, 5.634, 14.561], [1.057, 7.399, 16.826], [3.029, 5.387, 13.938], [2.523, 1.417, 14.452], [3.955, 2.159, 14.216], [1.21, 1.718, 16.072], [3.868, 3.147, 12.944], [4.854, 7.519, 18.043], [1.017, 8.397, 14.3], [1.623, 4.561, 11.886], [1.983, 8.877, 11.866]]}, "structure_after_r2SCAN": {"cell_angstrom": [10.5, 10.5, 28.0], "elements": "O O O O Si O O Si Si Si O O Si O O O O Si Si O O O O O Si Si O Si O O O O O Si Si Si O Si Si Si Si O O O O O O Si O O O O O O O O O O Si Si Si O O Si O O Si O O O Si O O O Hf O O Hf O O O Hf O O Hf O Hf Hf O O O O Hf Hf Hf O O O Hf Hf O O O O O O O Hf Hf Hf Hf O O Hf Hf O O O O Hf O O Hf Hf O Hf O Hf O O O Hf O O O O O O Hf O O O O O O Be O Be Be Be O O Be O O Be O O O Be Be O Be Be Be O Be O", "tags": "010010111110011101101110100110101000000001110010011010100001000001101110212112121222212221121112211222222211111112221111121121121212121222221211111111111111111111111111", "positions_angstrom": [[6.782, 2.084, 7.434], [9.124, 7.208, 15.346], [2.41, 1.189, 8.232], [6.141, 0.869, 5.195], [1.229, 10.371, 12.092], [6.708, 7.78, 6.463], [4.697, 8.371, 14.539], [8.978, 10.21, 11.322], [10.251, 5.052, 9.784], [5.356, 7.153, 10.786], [2.834, 4.314, 12.607], [4.824, 8.987, 5.316], [7.979, 6.825, 6.881], [7.416, 9.155, 14.556], [4.82, 5.819, 10.034], [8.98, 8.828, 10.52], [10.348, 5.186, 8.116], [2.452, 0.489, 9.639], [8.395, 7.501, 9.813], [9.706, 1.882, 7.837], [10.16, 10.258, 12.422], [9.239, 0.869, 10.234], [6.828, 7.426, 10.196], [5.014, 4.557, 7.632], [7.428, 0.061, 13.742], [10.426, 5.354, 6.501], [1.465, 5.712, 6.049], [0.566, 4.047, 14.362], [2.266, 9.353, 9.239], [2.702, 5.34, 8.327], [9.352, 6.334, 10.31], [10.083, 3.88, 5.944], [8.181, 3.413, 12.9], [9.359, 0.531, 8.671], [7.016, 2.098, 5.822], [4.957, 0.007, 5.923], [5.346, 5.989, 5.373], [6.513, 0.741, 8.291], [1.21, 9.049, 7.955], [5.143, 7.518, 5.983], [9.977, 2.309, 6.29], [4.255, 8.268, 10.516], [9.628, 4.224, 15.13], [0.347, 4.767, 17.176], [9.336, 6.486, 6.006], [7.905, 10.429, 8.31], [3.812, 0.789, 10.373], [2.366, 6.455, 7.2], [0.948, 1.643, 5.956], [7.623, 10.408, 12.154], [6.103, 1.4, 9.727], [7.331, 5.355, 7.07], [2.896, 6.928, 13.165], [8.602, 1.874, 5.482], [4.115, 3.38, 9.678], [1.222, 7.476, 7.745], [6.362, 3.542, 5.421], [3.753, 7.246, 6.846], [2.174, 0.802, 6.636], [4.468, 7.089, 13.637], [5.979, 4.816, 6.351], [10.334, 9.829, 8.23], [5.356, 10.391, 7.52], [4.13, 4.898, 8.948], [1.809, 9.721, 6.607], [1.698, 5.128, 14.879], [4.797, 2.095, 10.394], [3.577, 0.885, 5.815], [1.281, 0.726, 10.682], [5.496, 6.941, 12.394], [-0.028, 8.181, 15.455], [8.545, 7.534, 8.201], [7.348, 5.66, 20.785], [9.045, 1.762, 19.006], [2.096, 6.779, 21.082], [3.863, 3.472, 16.507], [5.706, 7.29, 18.939], [9.098, 1.528, 21.083], [4.329, 8.984, 17.317], [7.346, 8.186, 20.593], [1.103, 2.526, 14.628], [3.846, 4.195, 22.182], [3.838, 2.939, 20.598], [5.596, 8.152, 22.544], [2.096, 1.53, 21.083], [2.114, 0.678, 15.791], [5.598, 6.778, 21.076], [3.845, 9.444, 22.18], [2.099, 5.345, 22.611], [1.212, 5.16, 10.481], [2.184, 4.214, 18.639], [0.343, 8.185, 20.595], [5.619, 9.637, 15.834], [3.956, 3.179, 18.546], [5.358, 4.885, 16.153], [5.599, 5.344, 22.605], [0.344, 2.936, 20.6], [8.971, 7.001, 18.4], [7.861, 3.104, 14.757], [5.597, 1.528, 21.081], [9.097, 2.9, 22.553], [2.094, 8.152, 22.551], [5.596, 0.092, 22.608], [2.097, 0.094, 22.609], [3.846, 0.413, 20.789], [7.346, 2.936, 20.597], [7.099, 10.035, 17.281], [9.075, 5.591, 16.801], [7.228, 2.996, 18.503], [3.064, 0.141, 17.439], [7.369, 8.32, 18.41], [9.112, 9.559, 18.77], [1.794, 6.914, 18.914], [0.346, 9.441, 22.18], [7.347, 9.44, 22.178], [9.097, 0.091, 22.61], [4.028, 6.274, 17.093], [5.847, 0.448, 13.936], [6.78, 7.633, 16.504], [8.937, 0.5, 17.301], [8.849, 4.289, 18.437], [7.347, 0.411, 20.791], [0.159, 3.266, 18.5], [2.088, 5.798, 17.317], [9.096, 8.149, 22.548], [0.297, 8.372, 18.483], [2.616, 1.632, 18.712], [7.348, 4.194, 22.178], [5.554, 1.852, 18.985], [9.096, 5.343, 22.607], [7.385, 4.91, 16.021], [0.347, 4.192, 22.184], [5.722, 4.307, 18.142], [5.596, 2.903, 22.549], [5.852, 3.184, 15.021], [0.347, 0.409, 20.79], [0.349, 5.658, 20.791], [2.095, 2.903, 22.555], [9.099, 6.777, 21.078], [3.838, 8.188, 20.595], [1.582, 9.724, 18.291], [3.846, 5.662, 20.79], [0.085, 1.871, 17.064], [10.001, 9.514, 16.257], [9.477, 3.806, 10.43], [9.322, 3.758, 11.949], [4.905, 2.399, 12.005], [4.946, 1.485, 13.315], [4.561, 2.335, 15.539], [1.79, 7.973, 13.078], [4.694, 0.892, 16.289], [7.786, 2.158, 16.807], [7.749, 7.908, 15.352], [8.356, 1.095, 14.54], [0.25, 4.196, 12.754], [2.824, 8.546, 10.582], [2.189, 0.484, 13.144], [4.459, 5.644, 14.432], [0.783, 7.354, 16.64], [2.856, 5.377, 13.814], [2.364, 1.407, 14.328], [3.768, 2.173, 14.103], [0.97, 1.665, 15.883], [3.767, 3.181, 12.864], [4.615, 7.519, 17.87], [0.762, 8.292, 14.106], [1.488, 4.543, 11.814], [1.827, 8.841, 11.746]]}, "run_times": ["melt and quench of 2 cells with the learned potential PET-MAD, 64 runs (168 atoms): 2,757 to 4,748 s each on 4 vCPUs (AMD EPYC, Intel Xeon).", "r²SCAN relaxation, 128 runs (168 atoms): 110 to 756 s each on 16 vCPUs (AMD EPYC, Intel Xeon).", "HSE06 single point, 4 runs (168 atoms): 396 to 638 s each on 16 vCPUs (AMD EPYC, Intel Xeon)."]}